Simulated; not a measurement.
{"formula": "Li4SrP2", "space_group": "R-3m", "property": "point defect", "of": {"defect": "Li vacancy", "site": ["Li", "6c", 0, 0, 0.4298]}, "method": {"name": "r²SCAN supercell at one k-point, searched from several starting structures in PBEsol, corrected for its size, and set against HSE06's band edges", "program": "VASP 6.6.1, with our DFT code for the band edges and the permittivity, and pydefect 0.10.1 for the correction"}, "notes": ["Aligned by the mean electrostatic potential, HSE06's valence-band top lies 0.31 eV below r²SCAN's, and its conduction-band bottom 0.04 eV below r²SCAN's, whose gap is 1.38 eV with the supercell's settings. Unless it is said below, a deep level stays put while those edges move, so its depth changes by that edge's shift.", "The remaining notes are on the crystal's structure and ground state.", "The gap in r²SCAN is typically 20 to 30% too narrow, by our tests."], "structure": {"cell": {"a": 4.284, "c": 23.526}, "sites": [["Li", "6c", 0, 0, 0.1377], ["Li", "6c", 0, 0, 0.4298], ["Sr", "3a", 0, 0, 0], ["P", "6c", 0, 0, 0.2458]], "relaxed_in": "r²SCAN", "starting_structure": "a calculated one from the Materials Project"}, "values": {"host_band_gap_eV": 1.65, "stable_charges": [0, -1], "transition_levels": [{"charges": "0/-1", "above_valence_band_eV": 0.04, "below_conduction_band_eV": 1.61, "kind": "shallow acceptor"}], "formation_energy_with_fermi_level_at_valence_band_top_eV": {"0": 1.33, "-1": 1.38}, "formation_energy_with_fermi_level_in_mid_gap_eV": 0.55, "growth_for_these_energies": {"favours_the_defect": "most", "chemical_potentials_from_elements_at_0_K_eV": {"Li": -0.92}, "in_equilibrium_with": ["solid Li₂SrP₂ from OQMD"]}, "opposite_growth": {"chemical_potentials_from_elements_at_0_K_eV": {"Li": 0.0}, "in_equilibrium_with": ["elemental Li"], "adds_to_formation_energy_eV": 0.92}}, "ground_state": {"method": "r²SCAN", "program": "our DFT code", "energy_above_hull_meV_per_atom": 0, "magnetic_order": "none"}, "notes_on_the_results": {"notes": ["Charges from +1 to −1 were calculated, in a supercell of 49 atoms whose images lie 10.2 Å apart. There, at one mean-value k-point, away from Γ, VASP relaxed ten defect structures with PBEsol, and then, with r²SCAN, the best at each charge that the defect held. A relaxation stops, often at its first step in the second functional, once it is predicted to gain under 4 meV more in the first or 8 meV in the second, and that gain is counted. One that runs out of steps may have up to 50 meV left. The size correction (after Kumagai and Oba) uses a static permittivity of 13.2 to 17.6 by axis. Of two sites it is on the one that is lowest at a charge of −1, by 0.02 eV in PBEsol. Its other charges were started only there, and on another site its levels may differ.", "The level (0/−1) is shallow: no deeper state of its hole was found by a search that began in PBEsol, and a hydrogen-like model with a calculated band mass of 0.7 free-electron masses binds it by roughly 0.045 eV.", "At a charge of −1, its 3 nearest P (at first 2.48 Å away) move about 0.05 Å outwards, and its 3 nearest Li (at first 2.66 Å away) move about 0.35 Å inwards.", "With the Fermi level less than 0.28 eV below the conduction-band bottom its energy is below zero, so it would form until it had pushed the Fermi level back."], "on_the_method": {"known_error": "This sort of defect wasn't checked systematically, but donors' levels deeper than 0.1 eV were 0.4 eV from measured ones on average, and anion vacancies' 0.6 eV; formation energies were 0.5 eV off for Schottky and Frenkel pairs, nearly all in halides, and a like calculation of neutral oxygen vacancies was 0.8 eV off."}}, "run_times": {"this_property": ["Our DFT code, r²SCAN single point (7 atoms, 81 k-points): 5 s on 4 vCPUs (AMD EPYC).", "Our DFT code, HSE06 single point with band energies (7 atoms, 196 k-points, bands at 1 k-point): 28 s on 16 vCPUs (Intel Xeon).", "Our DFT code, r²SCAN single point with band energies (7 atoms, 196 k-points, bands at 4 k-points): 3 s on 4 vCPUs (AMD EPYC).", "Our DFT code, r²SCAN DFPT Γ-point phonons, permittivity and Born charges with their ground state (7 atoms, 196 k-points, further k-points of its own for the field's response): 18 s on 16 vCPUs (AMD EPYC).", "pydefect, finite-size charge corrections, 10 runs: 2 to 4 s each on 4 vCPUs, summing to 25 s.", "Its runs, timed or not, include those on the perfect crystal, and any on an element, but not those behind its hull of competing phases."]}}